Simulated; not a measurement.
{"reaction": "[Pb(HSO₄)(H₂O)₆]⁺ ⇌ [Pb(SO₄)(H₂O)₃] + 3 H₂O + H⁺", "what": "Loss of a proton from Pb(II) with 1 × sulfate, at a net charge of +1", "ligand": {"name": "sulfate", "as_a_neutral_molecule": "H₂SO₄", "SMILES_without_its_movable_protons,_and_with_its_donors_numbered": "[O-:1]S([O-:2])(=[O:3])=[O:4]"}, "about": "An equilibrium in water at 25 °C and infinite dilution, of the sort that decides what wet etches, cleans and polishes dissolve and keep in solution. A complex here has one central atom, and is given in its lowest form found, with whatever number of bound waters that has. Ions and ligands are crossed to fill series, so many of these species would really precipitate, polymerise or react further, or form too slowly to be seen, and none of that is considered.", "series": ["Loss of a proton from M(II) with 1 × sulfate, at a net charge of +1", "Loss of a proton from Pb(II) with 1 × L, at a net charge of +1", "Loss of a proton from Pb(II) with n × sulfate, at a net charge of +3 − 2n", "Loss of a proton from Pb(II) with 1 × sulfate, at a net charge of q"], "method": {"solvent": "There are two models of the water, both inside a continuum. The fuller one gives each solute 12 explicit outer waters, beyond any that are bound to its centre. The other has no outer waters. The continuum has no hydrogen bonds, and hydrates small or highly charged ions too weakly, so without outer waters a reaction that neutralises charge is often too favourable by many powers of ten.", "structures": "The learned potential OrbMol-v2, with a cheap continuum and corrections from DFT, searched the number of bound waters, the donors, the protons' places, the shape and the conformation. The lowest forms were then relaxed in B3LYP-D4 by PySCF, in C-PCM water with SMD's radii, with def2-SVP on H to F, def2-TZVP on heavier atoms (less the main groups' f functions), and diffuse functions on N, chalcogens and halogens. They were ranked by their free energy in ωB97M-V, the main method, less 8 kJ/mol for each bound water, which is our estimate of its gain from outer waters. The lowest was given outer waters, as were any close second and any likely form with one or two more bound waters, which may last only among outer ones. The lowest of those was then taken, by that method and the potential's vibrations, or by DFT's own where those were in doubt. It's used in every method. The model with no outer waters uses the form from which that cluster was begun, which needn't be its own lowest. Except under its clusters, a species is described below as it is with no outer waters.", "outer_waters": "The learned potential searched about 250 arrangements of the outer waters on that form, and B3LYP-D4 relaxed the whole of the likeliest cluster in which the solute keeps its protons and ligands. Its vibrations are from one-sided differences of DFT's forces, less the potential's estimate of their anharmonic error. A solute X has the chemical potential of X(H₂O)₁₂, less that of (H₂O)₁₂ at a twelfth of the liquid's concentration. One minimum so stands for the liquid's many arrangements. Bound waters may come off as it relaxes, which leaves more than 12 outer ones, and those further ones are subtracted at water's own chemical potential. The solute's conformation isn't searched again among the waters, so it may keep an inner hydrogen bond that they would really open. A free ligand, or an ion with only water's ligands, usually has the mean of two or three independent searches. Any CCSD(T) value with outer waters is ωB97M-V's, plus what CCSD(T) changes in the reaction without them, in which each proton is for this counted as H₃O⁺ less H₂O. There is none if a species has another form among the waters.", "free_energies": "All methods share the terms for nuclear motion: a rigid rotor with B3LYP-D4's unscaled harmonic vibrations, from differences of its forces, with Grimme's free-rotor entropy for modes under about 100 cm⁻¹. Small imaginary wavenumbers, which waters' nearly free turns often give, count as real. The terms include the spin's multiplicity and the symmetry number, which for a complex and its clusters is that of its donors on the nearest ideal polyhedron, halved if it's chiral and its ligand isn't. A linear complex has the whole molecule's, if that is larger. Other forms, conformers and orbital degeneracy aren't counted. Solutes are at 1 mol/L, and water is the pure liquid.", "energies": "Final energies are single points by PySCF, in the def2-TZVPD basis with density fitting, in SMD's continuum of water at 25 °C, with SMD18's radii for Br and I and at least 2 Å for each metal. Elements past Kr have def2's scalar-relativistic core potentials, and there is no other relativity, no spin–orbit coupling and no counterpoise correction. The second continuum is C-PCM, with 1.2 times the van der Waals radii (1.32 Å for H, and at least 2.4 Å for metals) and no surface tensions. The values in a vacuum are on the same structures. There most ions with two or more negative charges don't bind their last electrons, which only the basis holds in. CCSD(T) is a composite estimate of its basis limit in a vacuum, with ωB97M-V's solvation energy added: Hartree–Fock in quadruple zeta, MP2's correlation extrapolated from triple and quadruple zeta (both by PySCF), and Psi4's DLPNO-CCSD(T) less its local MP2 in triple zeta, with its normal cut-offs, but for a tight one on pairs and looser ones on triples. The bases are jun-cc-pV(n+d)Z for H, B to F and Al to Cl, cc-pwCVnZ for the d block, and aug-cc-pwCVnZ less its highest diffuse shell for the heavier p block, with core potentials from Cu on. The d block's outer cores and the heavier p block's d shells are correlated, and other cores are frozen. On 14 small reactions of ours, the local approximation was 0.014 eV (0.6% of their mean size) from canonical CCSD(T) on average, and at most 0.04 eV (3%), and bound every complex a little too weakly.", "water": "With outer waters, a water molecule's chemical potential is the step from (H₂O)₁₂ to (H₂O)₁₃, by the means of about 16 searches of each. Without them, it's that of one molecule in the continuum, at 55.34 mol/L.", "protons": "With outer waters, the proton's chemical potential is calculated, as the step from (H₂O)₁₂ to H⁺(H₂O)₁₂. Without them it isn't calculated: its hydration free energy is −1112.5 kJ/mol, which Tissandier and colleagues derived from measurements (as given by Kelly, Cramer and Truhlar, J. Phys. Chem. B 111, 408).", "properties": "Charges, spins and Wiberg's bond orders are of ωB97M-V's orbitals in SMD, in intrinsic atomic orbitals that are built on the free atoms' Hartree–Fock orbitals. The frontier levels are that calculation's too, where the lowest empty one is often a diffuse state, and the dipole is about the centre of mass.", "tests": "Of 464 species that were searched again with twice the starts, 13 came out over 14 kJ/mol lower with outer waters, which is 2.5 powers of ten in a constant, and 13 as much higher. The largest fall was 25 kJ/mol. Of 925 searches of outer waters on ions that had several, 1 ended over 25 kJ/mol above their middle one, or the lower of two. Such a stray is left out, but wouldn't be noticed in a complex with a ligand, which nearly always has only one. In 189 reactions with no outer waters, ωB97M-V/def2-QZVPPD was 2.9 kJ/mol from the main method on average (4.2% of their free energies' mean size). In 189 reactions with no outer waters, ωB97M-V by Psi4 was 0.9 kJ/mol from the main method on average (1.3% of their free energies' mean size).", "runs": "The runs below include those on rival forms, whose warnings needn't apply to the forms that are used."}, "results": [{"model": "with 12 outer waters", "equation": "[Pb(HSO₄)(H₂O)₆]⁺ ⇌ [Pb(SO₄)(H₂O)₃] + 3 H₂O + H⁺", "known_error": "Against 183 pKa values of complexes and oxoacids that were measured, or follow from measured constants, ωB97M-V's values with 12 outer waters were 1.6 powers of ten off on average (26% of their mean size), with a mean error of −0.3. The other methods' average misses were: PBE0-D3(BJ) 2.2, r²SCAN-D4 2.6, CCSD(T) 2.1 (on 81). Between like-charged cases that differ only in the ion or the ligand, the 1548 changes were off by 55% of their measured mean size, and 90% of the 1221 of a power of ten or more had the right sign. Within one oxidation state, the 563 changes were off by 80% of their measured mean size, and 85% of the 362 of a power of ten or more had the right sign. The check of ωB97M-V, whose marks were 2 powers of ten, 50% and 85%, was missed. For the 50 with this case's charges, the mean error was −0.1, with a standard deviation of 2.5. For the 4 with this ion, the mean error was −1.1. Too few have this ligand to give an error for those.", "scatter": "Independent searches of one solute's outer waters scatter by about 6 kJ/mol, which here is a standard deviation of about 1.4 in the value.", "pKa": {"ωB97M-V": 0.9, "PBE0-D3(BJ)": -0.2, "r²SCAN-D4": -0.5}, "agreement": "The 3 methods differ in sign, and span 1.4. They share the structures and the model of the water, whose errors aren't in that spread."}, {"model": "with no outer waters", "equation": "[Pb(HSO₄)(H₂O)₅]⁺ ⇌ [Pb(SO₄)(H₂O)₃] + 2 H₂O + H⁺", "known_error": "Against 184 pKa values of complexes and oxoacids that were measured, or follow from measured constants, ωB97M-V's values with no outer waters were 3.7 powers of ten off on average (61% of their mean size), with a mean error of −1.6. The other methods' average misses were: PBE0-D3(BJ) 3.7, r²SCAN-D4 3.6, LC-ωPBE-D3(BJ) 3.8, CCSD(T) 4.3 (on 98). Between like-charged cases that differ only in the ion or the ligand, the 1583 changes were off by 91% of their measured mean size, and 87% of the 1256 of a power of ten or more had the right sign. Within one oxidation state, the 564 changes were off by 118% of their measured mean size, and 85% of the 363 of a power of ten or more had the right sign. The check of ωB97M-V, whose marks were 2 powers of ten, 50% and 85%, was missed. For the 50 with this case's charges, the mean error was −2.6, with a standard deviation of 3.1. For the 4 with this ion, the mean error was −1.7. Too few have this ligand to give an error for those.", "pKa": {"ωB97M-V": -5.3, "PBE0-D3(BJ)": -2.4, "r²SCAN-D4": -3.3, "LC-ωPBE-D3(BJ)": -3.3, "CCSD(T)": -3.8}, "agreement": "The 5 methods agree in sign, and span 2.9, or 55% of ωB97M-V's value. They share the structures and the model of the water, whose errors aren't in that spread.", "in_another_continuum": {"ωB97M-V in C-PCM": -3.2}}], "free_energy's_parts_kJ_per_mol": {"ωB97M-V energy in a vacuum": 1001.2, "ωB97M-V SMD solvation": 170.5, "the protons' cited hydration": -1112.5, "B3LYP-D4 nuclear motion, with spin and symmetry": -89.6, "total with no outer waters": -30.4, "ωB97M-V change to the model with outer waters": 35.4, "total with 12 outer waters": 5.0}, "species": [{"species": "[Pb(HSO₄)(H₂O)₅]⁺", "spin": "singlet", "coordination_number": 6, "shape": "irregular, and nearest to octahedral", "bonds_to_the_centre": [{"donor": "sulfuryl O of HSO₄", "B3LYP-D4_lengths_Å": [2.588], "ωB97M-V_bond_orders": [0.23]}, {"donor": "H₂O", "B3LYP-D4_lengths_Å": [2.541, 2.544, 2.658, 2.691, 2.873], "ωB97M-V_bond_orders": [0.24, 0.24, 0.19, 0.17, 0.12]}], "ωB97M-V_charges_e": {"Pb": 1.33, "HSO₄": -0.89, "H₂O, on average": 0.11}, "the_ligands'_movable_protons_are_on": {"sulfuryl O": 1}, "most_positive_proton": {"on": "O", "ωB97M-V_charge_e": 0.432, "B3LYP-D4_bond_length_Å": 0.971}, "ωB97M-V_levels_eV": {"highest filled": -10.481, "lowest empty": 0.502}, "ωB97M-V_dipole_D": 22.88, "ωB97M-V_SMD_solvation_energy_kJ_per_mol": -507.9, "CCSD_T1_diagnostic": 0.0135, "B3LYP-D4_zero_point_energy_kJ_per_mol": 386.5, "symmetry_number": 4, "searched": {"relaxations by the learned potential": 220, "constitutions ranked by DFT": 30, "forms that DFT began to relax": 9}, "other_forms": [{"form": "[Pb(HSO₄)(H₂O)₄]⁺", "spin": "singlet", "shape": "square pyramidal", "donors": {"sulfuryl O of HSO₄": 1, "H₂O": 4}, "the_ligands'_movable_protons_are_on": {"sulfuryl O": 1}, "free_energy_above_it_with_no_outer_waters_kJ_per_mol": {"ωB97M-V": -13.5, "PBE0-D3(BJ)": -12.9, "r²SCAN-D4": -11.4, "LC-ωPBE-D3(BJ)": -15.2}}, {"form": "[Pb(HSO₄)(H₂O)₃]⁺", "spin": "singlet", "shape": "seesaw", "donors": {"sulfuryl O of HSO₄": 1, "H₂O": 3}, "the_ligands'_movable_protons_are_on": {"sulfuryl O": 1}, "free_energy_above_it_with_no_outer_waters_kJ_per_mol": {"ωB97M-V": -9.5, "PBE0-D3(BJ)": -8.8, "r²SCAN-D4": -4.1, "LC-ωPBE-D3(BJ)": -13.7}}], "B3LYP-D4_harmonic_wavenumbers_cm⁻¹": "16 31 41 42 53 72 79 89 90 92 104 111 118 129 141 157 181 192 217 224 240 254 305 314 343 353 357 362 384 404 412 433 484 508 560 563 574 794 815 855 1016 1116 1213 1355 1565 1570 1571 1572 1588 3033 3416 3748 3748 3751 3755 3795 3826 3826 3831 3834", "B3LYP-D4_atoms_Å": "Pb 0.000 0.000 0.000; O -0.355 -2.369 0.980; S -0.763 -3.629 0.329; O -2.283 -3.425 -0.096; O -0.005 -3.857 -0.905; O -0.793 -4.762 1.225; O 0.284 0.455 2.638; O -2.296 -1.094 -1.336; O 1.487 1.634 -1.478; O 2.335 -0.706 0.713; O 0.926 -1.475 -1.854; H 0.517 -0.375 3.085; H 1.444 2.549 -1.155; H -3.098 -0.564 -1.197; H 2.828 -1.019 -0.063; H 0.642 -2.399 -1.650; H -0.561 0.718 3.036; H 2.426 1.395 -1.414; H -2.184 -1.144 -2.299; H 2.856 0.036 1.062; H 0.509 -1.255 -2.702; H -2.377 -2.565 -0.614", "forms_compared_with_outer_waters": {"about": "Each is from its own search, and as DFT left it. Their free energies are by ωB97M-V and the learned potential's vibrations, and are unsure by about 10 kJ/mol. ", "forms": [{"form": "[Pb(HSO₄)(H₂O)₆]⁺", "spin": "singlet", "shape": "pentagonal bipyramidal", "donors": {"sulfuryl O of HSO₄": 1, "H₂O": 6}, "the_ligands'_movable_protons_are_on": {"sulfuryl O": 1}, "free_energy_kJ_per_mol": 0}, {"form": "[Pb(HSO₄)(H₂O)₄]⁺", "spin": "singlet", "shape": "square pyramidal", "donors": {"sulfuryl O of HSO₄": 1, "H₂O": 4}, "the_ligands'_movable_protons_are_on": {"sulfuryl O": 1}, "free_energy_kJ_per_mol": 5}, {"form": "[Pb(HSO₄)(H₂O)₅]⁺", "spin": "singlet", "shape": "octahedral", "donors": {"sulfuryl O of HSO₄": 1, "H₂O": 5}, "the_ligands'_movable_protons_are_on": {"sulfuryl O": 1}, "free_energy_kJ_per_mol": 10}]}, "its_clusters_with_outer_waters": [{"its_form_in_this_cluster": {"form": "[Pb(HSO₄)(H₂O)₆]⁺", "spin": "singlet", "shape": "pentagonal bipyramidal", "donors": {"sulfuryl O of HSO₄": 1, "H₂O": 6}, "the_ligands'_movable_protons_are_on": {"sulfuryl O": 1}}, "hydrogen_bonds_given_to_the_outer_waters": 10, "hydrogen_bonds_taken_from_them": 7, "ωB97M-V_charge_on_them_e": 0.32, "B3LYP-D4_bonds_to_the_centre_Å": {"sulfuryl O of HSO₄": [2.879], "H₂O": [2.595, 2.648, 2.664, 2.706, 2.746, 2.746]}, "ωB97M-V_chemical_potential_less_that_with_no_outer_waters_kJ_per_mol": -14.1}], "the_first_cluster's_B3LYP-D4_atoms_Å": "Pb 0.000 0.000 0.000; O -2.220 0.449 -1.777; S -2.105 0.524 -3.238; O -1.065 1.700 -3.525; O -1.499 -0.700 -3.783; O -3.314 0.938 -3.913; O -0.959 2.546 0.371; O -0.506 -0.970 2.475; O -0.502 -2.196 -1.570; O 1.050 0.951 -2.257; O 2.132 -1.474 0.124; O 1.930 1.374 1.184; H -0.182 1.496 -3.049; H -0.395 3.001 1.028; H -1.034 3.136 -0.420; H -1.396 -1.382 2.344; H 0.115 -1.732 2.500; H 0.398 -2.483 -1.860; H -0.927 -1.828 -2.371; H 1.783 1.559 -1.963; H 1.417 0.297 -2.896; H 1.860 -2.175 0.762; H 2.211 -1.932 -0.746; H 1.522 2.014 1.826; H 2.513 0.795 1.700; O 1.303 -0.909 -4.252; H 0.322 -0.892 -4.277; H 1.600 -0.664 -5.141; O 2.876 -5.228 -3.080; H 3.744 -5.472 -2.719; H 2.277 -5.920 -2.757; O -2.907 -2.111 1.860; H -3.352 -1.444 1.267; H -3.563 -2.364 2.526; O 0.526 3.080 2.682; H -0.093 2.512 3.218; H 0.876 3.760 3.276; O -3.138 1.929 1.840; H -3.731 2.686 1.956; H -2.407 2.245 1.246; O -1.220 4.054 -1.888; H -2.062 4.533 -1.926; H -1.296 3.354 -2.566; O -1.230 -3.866 0.502; H -1.893 -3.330 0.993; H -1.050 -3.333 -0.306; O 2.079 -2.697 -2.330; H 1.969 -2.157 -3.143; H 2.368 -3.598 -2.606; O -3.980 -0.203 0.303; H -3.445 -0.066 -0.506; H -3.774 0.587 0.857; O -1.219 1.367 3.816; H -1.987 1.567 3.235; H -0.878 0.514 3.465; O 0.998 -3.225 1.908; H 1.366 -3.956 2.426; H 0.211 -3.588 1.418; O 2.853 2.550 -1.117; H 2.653 2.174 -0.227; H 3.784 2.340 -1.282"}, {"species": "[Pb(SO₄)(H₂O)₃]", "spin": "singlet", "coordination_number": 4, "shape": "distorted seesaw", "bonds_to_the_centre": [{"donor": "sulfuryl O of SO₄", "B3LYP-D4_lengths_Å": [2.384], "ωB97M-V_bond_orders": [0.36]}, {"donor": "H₂O", "B3LYP-D4_lengths_Å": [2.499, 2.581, 2.61], "ωB97M-V_bond_orders": [0.28, 0.23, 0.21]}], "ωB97M-V_charges_e": {"Pb": 1.38, "SO₄": -1.58, "H₂O, on average": 0.07}, "most_positive_proton": {"on": "O", "ωB97M-V_charge_e": 0.422, "B3LYP-D4_bond_length_Å": 0.971}, "ωB97M-V_levels_eV": {"highest filled": -10.039, "lowest empty": 0.579}, "ωB97M-V_dipole_D": 21.54, "ωB97M-V_SMD_solvation_energy_kJ_per_mol": -275.8, "CCSD_T1_diagnostic": 0.0154, "B3LYP-D4_zero_point_energy_kJ_per_mol": 239.0, "symmetry_number": 1, "searched": {"relaxations by the learned potential": 660, "constitutions ranked by DFT": 69, "forms that DFT began to relax": 12}, "other_forms": [{"form": "[Pb(SO₄)(H₂O)₄]", "spin": "singlet", "shape": "square pyramidal", "donors": {"sulfuryl O of SO₄": 1, "H₂O": 4}, "free_energy_above_it_with_no_outer_waters_kJ_per_mol": {"ωB97M-V": 9.8, "PBE0-D3(BJ)": 9.9, "r²SCAN-D4": 7.2, "LC-ωPBE-D3(BJ)": 12.7}}, {"form": "[Pb(SO₄)(H₂O)₂]", "spin": "singlet", "shape": "trigonal pyramidal", "donors": {"sulfuryl O of SO₄": 1, "H₂O": 2}, "free_energy_above_it_with_no_outer_waters_kJ_per_mol": {"ωB97M-V": -2.3, "PBE0-D3(BJ)": -5.8, "r²SCAN-D4": 0.4, "LC-ωPBE-D3(BJ)": -7.1}}], "B3LYP-D4_harmonic_wavenumbers_cm⁻¹": "68 90 104 117 128 137 162 180 194 207 217 252 346 353 392 431 436 460 483 530 580 588 599 756 807 864 915 977 1056 1149 1588 1591 1600 3340 3360 3519 3788 3800 3801", "B3LYP-D4_atoms_Å": "Pb 0.000 0.000 0.000; O 2.138 1.620 -2.382; S 2.362 0.147 -2.528; O 2.006 -0.487 -1.193; O 3.758 -0.150 -2.842; O 1.433 -0.398 -3.548; O -0.487 1.781 -1.684; O -0.696 -1.319 -2.107; O 1.701 1.940 0.395; H -1.091 1.466 -2.377; H 0.390 1.908 -2.128; H -1.545 -1.011 -2.461; H -0.013 -1.044 -2.771; H 2.039 2.053 -0.521; H 1.263 2.779 0.612", "forms_compared_with_outer_waters": {"about": "Each is from its own search, and as DFT left it. Their free energies are by ωB97M-V and the learned potential's vibrations, and are unsure by about 10 kJ/mol. ", "forms": [{"form": "[Pb(SO₄)(H₂O)₃]", "spin": "singlet", "shape": "pyramidal, with the ion at the apex", "donors": {"sulfuryl O of SO₄": 1, "H₂O": 3}, "free_energy_kJ_per_mol": 0}, {"form": "[Pb(SO₄)(H₂O)₄]", "spin": "singlet", "shape": "square pyramidal", "donors": {"sulfuryl O of SO₄": 1, "H₂O": 4}, "free_energy_kJ_per_mol": 0}, {"form": "[Pb(SO₄)(H₂O)₅]", "spin": "singlet", "shape": "pentagonal pyramidal", "donors": {"sulfuryl O of SO₄": 1, "H₂O": 5}, "free_energy_kJ_per_mol": 3}]}, "its_clusters_with_outer_waters": [{"hydrogen_bonds_given_to_the_outer_waters": 4, "hydrogen_bonds_taken_from_them": 6, "ωB97M-V_charge_on_them_e": -0.05, "B3LYP-D4_bonds_to_the_centre_Å": {"sulfuryl O of SO₄": [2.443], "H₂O": [2.449, 2.527, 2.604]}, "ωB97M-V_chemical_potential_less_that_with_no_outer_waters_kJ_per_mol": -3.8}], "the_first_cluster's_B3LYP-D4_atoms_Å": "Pb 0.000 0.000 0.000; O 3.212 1.293 -1.779; S 3.059 -0.179 -1.803; O 2.292 -0.611 -0.588; O 4.374 -0.849 -1.798; O 2.272 -0.592 -3.003; O -0.754 1.416 -1.851; O -0.090 -1.627 -2.031; O 1.455 2.034 0.363; H -1.132 0.872 -2.580; H -0.028 1.966 -2.259; H -0.796 -1.259 -2.619; H 0.751 -1.378 -2.484; H 2.192 1.923 -0.274; H 1.030 2.891 0.103; O 1.235 2.921 -2.840; H 1.244 2.979 -3.829; H 2.008 2.372 -2.579; O -0.431 -1.291 -5.874; H -0.854 -1.353 -6.744; H -0.115 -2.214 -5.654; O 4.236 -3.675 -1.984; H 3.643 -4.009 -1.295; H 4.313 -2.712 -1.806; O 0.491 4.391 -0.653; H 0.709 4.027 -1.543; H -0.475 4.477 -0.647; O 3.049 -2.881 -4.398; H 2.733 -2.056 -3.966; H 3.407 -3.388 -3.636; O -1.778 -0.340 -3.735; H -2.722 -0.547 -3.791; H -1.369 -0.657 -4.583; O -0.376 -4.312 -2.630; H -0.307 -3.378 -2.321; H -1.312 -4.542 -2.528; O 1.270 2.927 -5.565; H 1.444 1.950 -5.651; H 0.384 3.061 -5.934; O 0.535 -3.705 -5.197; H 1.468 -3.484 -4.957; H 0.135 -3.985 -4.341; O 5.544 -1.414 -4.306; H 5.241 -1.105 -3.426; H 4.787 -1.958 -4.605; O 1.845 0.289 -5.607; H 2.084 0.078 -4.679; H 1.038 -0.250 -5.771; O 7.548 -3.248 -3.771; H 8.341 -2.924 -4.220; H 6.852 -2.577 -3.975"}], "run_times": ["a search by a learned potential (OrbMol-v2, with a cheap continuum), with single points and forces by B3LYP-D4 in C-PCM water in PySCF, 3 runs (18 to 25 atoms): 206 to 676 s each on 16 vCPUs (AMD EPYC, Intel Xeon).", "relaxation of the likeliest forms by B3LYP-D4 in C-PCM water, in PySCF, 4 runs (18 to 25 atoms): 261 to 1,105 s each on 8 vCPUs (AMD EPYC, Intel Xeon).", "a search by a learned potential (OrbMol-v2, with a cheap continuum), with single points by B3LYP-D4 in C-PCM water in PySCF (3 atoms): 18 s on 8 vCPUs (AMD EPYC).", "relaxation of the likeliest forms by B3LYP-D4 in C-PCM water, in PySCF (3 atoms): 17 s on 4 vCPUs (AMD EPYC).", "vibrations by B3LYP-D4 in C-PCM water, in PySCF (3 atoms): 5 s on 4 vCPUs (AMD EPYC).", "def2-TZVPD single points in PySCF, in four functionals in SMD water, and in ωB97M-V also in C-PCM and a vacuum, 13 runs (3 to 22 atoms): 11 to 876 s each on 4 vCPUs (AMD EPYC).", "vibrations by B3LYP-D4 in C-PCM water, in PySCF, 7 runs (12 to 22 atoms): 114 to 828 s each on 16 vCPUs (AMD EPYC, Intel Xeon).", "a search for forms with more bound waters by a learned potential (OrbMol-v2, with a cheap continuum), with single points by B3LYP-D4 in C-PCM water in PySCF, 2 runs (24 to 25 atoms): 90 to 133 s each on 8 vCPUs (AMD EPYC).", "a search of outer waters by a learned potential (OrbMol-v2, with a cheap continuum), 6 runs (51 to 61 atoms): 592 to 1,389 s each on 32 vCPUs (AMD EPYC, Intel Xeon).", "relaxation with outer waters by B3LYP-D4 in C-PCM water, in PySCF, 5 runs (51 to 58 atoms): 807 to 1,942 s each on 16 vCPUs (AMD EPYC, Intel Xeon).", "def2-TZVPD single points in PySCF, in three functionals in SMD water, 5 runs (54 to 61 atoms): 667 to 1,231 s each on 32 vCPUs (AMD EPYC, Intel Xeon).", "relaxation with outer waters by B3LYP-D4 in C-PCM water, in PySCF (61 atoms): 681 s on 32 vCPUs (AMD EPYC).", "vibrations with outer waters by B3LYP-D4 in C-PCM water, in PySCF, 5 runs (51 to 61 atoms): 1,641 to 4,987 s each on 32 vCPUs (AMD EPYC, Intel Xeon).", "a search by a learned potential (OrbMol-v2, with a cheap continuum), with single points by B3LYP-D4 in C-PCM water in PySCF (18 atoms): 208 s on 16 vCPUs (AMD EPYC).", "def2-TZVPD single points in PySCF, in three functionals in SMD water (51 atoms): 1,250 s on 16 vCPUs (AMD EPYC)."]}